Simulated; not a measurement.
{"formula": "CsAgTc2O8", "space_group": "C2/m", "property": "refractive index and optical absorption", "method": {"name": "r²SCAN by independent particles, moved to HSE06's gap, without excitons, local fields, phonons or spin–orbit coupling", "program": "dft", "known_error": "In our tests on 54 crystals with direct gaps over 1.2 eV, it missed the refractive index measured below the gap by 3% on average, while Abbe numbers were about a quarter too high, and absorption near the edge was often only half the measured."}, "notes": ["The onsets share the error of HSE06's gap. In our tests on 25 oxides of early transition metals to which it gave 2 to 4 eV, HSE06 missed the measured gap, mostly an edge of absorption, by 0.4 eV on average, and was usually too wide.", "Coordinates of k are in the reciprocal axes of the conventional cell.", "The remaining notes are on the crystal's structure and ground state.", "r²SCAN puts Cu's and Ag's filled d levels too high, so such a compound's gap is typically 0.8 to 1.5 eV too narrow, and can close."], "caution": "The crystal's structure or ground state is in some doubt; see the notes after the results.", "structure": {"cell": {"a": 10.344, "b": 5.874, "c": 7.824, "beta": 116.43}, "sites": [["Cs", "2a", 0, 0, 0], ["Ag", "2d", 0, 0.5, 0.5], ["Tc", "4i", 0.2211, 0, 0.6697], ["O", "4i", 0.1578, 0, 0.4272], ["O", "4i", 0.406, 0, 0.7739], ["O", "8j", 0.1583, 0.2392, 0.7367]], "relaxed_in": "r²SCAN", "starting_structure": "a calculated one from the Alexandria database"}, "values": {"refractive_index_at_long_wavelengths": 2.02, "electronic_permittivity": 4.06, "refractive_index_at_589_nm": 2.1, "refractive_index_at_589_nm_by_polarisation": {"nearly perpendicular to the ab plane": 2.01, "at 9° from a": 2.12, "along b": 2.17}, "birefringence_at_long_wavelengths": 0.112, "birefringence_at_589_nm": 0.162, "abbe_number": 15, "onset_of_direct_absorption_at_1_per_μm_eV": 3.44, "onset_above_band_gap_eV": 0.09, "onset_of_direct_absorption_at_10_per_μm_eV": 3.71, "direct_absorption_at_589_nm_per_μm": 0, "efficiency_of_an_ideal_solar_cell_0.5_μm_thick_by_direct_absorption_percent": 1.5}, "ground_state": {"method": "r²SCAN", "program": "dft", "energy_above_hull_meV_per_atom": 23, "magnetic_order": "none"}, "notes_on_the_results": {"notes": ["Every transition is moved up by 1.10 eV, which makes the least direct gap 3.39 eV, as in HSE06. The band gap in HSE06 is 3.35 eV, and without phonons nothing is absorbed between the two.", "The transition across r²SCAN's least direct gap, at the zone-boundary point k = (0.5, 0.5, −0.5), is forbidden or nearly so: its Kane energy 2|p|²/m is under 0.01 eV. The first transition at that point whose mean Kane energy is 1 eV or more lies 2.30 eV higher.", "Some polarisation reaches 1 per μm at 3.41 eV, and at 4.37 eV all of them do, a spread of 0.96 eV. The first polarisation lies at 12° from a and the last perpendicular to the ab plane, 77° apart.", "Up to 10 eV, the mean ε₂, smoothed by 0.1 eV, has 5 peaks, of which the lowest in energy and the most prominent are 3.1 at 3.9 eV, 6.8 at 5.7 eV, 4.5 at 7.9 eV and 6.3 at 9.1 eV.", "The remaining notes are on the crystal's structure and ground state.", "The crystal's relaxation moved far from the starting structure."]}, "run_times": {"this_property": ["HSE06 single point with band energies (12 atoms, 48 k-points, bands at 3 k-points): 17 s on 16 vCPUs (Intel Xeon).", "r²SCAN single point with independent-particle optics (12 atoms, 72 k-points, 36-point k-mesh for the optics, 106 bands, k·p interpolation between the k-points): 58 s on 4 vCPUs (Intel Xeon).", "r²SCAN single point with independent-particle optics (12 atoms, 72 k-points, 1 k-point for the optics, 29 empty bands): 29 s on 4 vCPUs (Intel Xeon).", "Together these used 10 vCPU-minutes."]}}